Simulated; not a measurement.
{"formula": "Ba2MgPtO6", "space_group": "Fm-3m", "property": "plasma frequency and Fermi velocity", "method": {"name": "r²SCAN", "program": "The DFT code and BoltzTraP2 26.3.1", "known_error": "In our tests on 28 metals, its plasma frequencies missed the measured ones by 13% in the median and were mostly too high, most of all in the magnets Fe and FeSn, at 1.7 and 2.6 times the measured."}, "notes": ["BoltzTraP2 interpolated the bands from 6851 irreducible k-points. The sums over the Fermi surface are at 300 K, without spin–orbit coupling. The plasma frequency is Drude's, unscreened. All electrons are taken to have one mean free path λ, which isn't calculated. Correlations that make electrons heavier are left out.", "These are the figures of the magnetic order that is given, and can change much with that order.", "The remaining notes are on the crystal's structure and ground state.", "Without a U, r²SCAN can turn an insulating oxide or halide with moments into a metal.", "The magnetic orders were compared without spin–orbit coupling, which is strong on Pt, and can change which is lowest.", "r²SCAN can give a metal moments that are too large, or that the real one lacks, and can choose the wrong order."], "caution": "Some of these results are doubtful; see the notes after them.", "values": {"plasma_frequency_eV": 1.15, "rms_fermi_velocity_1e5_m_per_s": 1.78, "resistivity_times_mean_free_path_1e-16_ohm_m2": 74.5, "spin_polarisation_of_current_percent": -100}, "structure": {"cell": {"a": 8.09}, "sites": [["Ba", "8c", 0.25, 0.25, 0.25], ["Mg", "4a", 0, 0, 0], ["Pt", "4b", 0.5, 0.5, 0.5], ["O", "24e", 0.2579, 0, 0]], "relaxed_in": "r²SCAN", "starting_structure": "a calculated one from the Alexandria database"}, "ground_state": {"method": "r²SCAN", "program": "dft", "energy_above_hull_meV_per_atom": 0, "magnetic_order": "ferromagnetic"}, "notes_on_the_results": {"notes": ["The mean plasma frequency is 0.00 eV for the majority spin and 1.15 eV for the minority spin, which add in squares. In these sums the two spins have 0.00 and 0.21 states per eV and atom. With one relaxation time, the current's spin polarisation is 100%, in favour of the minority spin.", "In this method it has few carriers, whose number rests on a slight overlap of the bands, so these figures are only rough.", "The remaining notes are on the crystal's structure and ground state.", "By the formula's charges, its Pt has four 5d electrons, and in an octahedron spin–orbit coupling usually leaves such an ion with no moment (J = 0). So the real crystal may well have no moments on Pt, and no order of them. In our tests K₂OsBr₆ and Ba₂YIrO₆ kept their moments even with the coupling, though both are really non-magnetic (Warzanowski et al., doi:10.1103/PhysRevB.108.125120, 2023; and Hammerath et al., arXiv:1707.06027, 2017)."]}, "run_times": {"this_property": ["r²SCAN single point with band energies (10 atoms, 9×9×9 k-mesh, bands at 29 k-points, spin-polarised): 18 s on 4 vCPUs (AMD EPYC).", "r²SCAN single point with band energies, 20 runs (10 atoms, 9×9×9 k-mesh, spin-polarised): from 11 s (bands at 72 k-points) to 33 s (bands at 978 k-points) on 16 vCPUs (AMD EPYC), summing to 6.6 min.", "BoltzTraP2, band interpolation and Boltzmann transport, 6 runs (10 atoms, 8 bands): from 5 s (72 irreducible k-points) to 2.4 min (2,456 irreducible k-points) on 4 vCPUs (AMD EPYC), summing to 3.2 min.", "BoltzTraP2, band interpolation and Boltzmann transport (10 atoms, 8 bands, 6,851 irreducible k-points): 9.3 min on 32 vCPUs (AMD EPYC).", "Together these used 7.0 vCPU-hours."]}}